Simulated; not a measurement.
{"formula": "In4Sn3O12", "space_group": "P-1", "property": "spin–orbit splittings at the band edges", "method": {"name": "r²SCAN with spin–orbit coupling", "program": "dft", "known_error": "In our tests on 11 semiconductors with no atom heavier than tellurium, r²SCAN's split-off energies were typically 5% under the measured ones (in Carrier and Wei, arXiv:cond-mat/0403409), while its gaps are usually too narrow, and its spin splittings have had only one test against measurement (Sakano et al., arXiv:1205.3005)."}, "notes": ["The bands, and so the gap, were made self-consistent with spin–orbit coupling, with no atom moved.", "The crystal has an inversion, which with time reversal keeps every level twofold, so no band's spins are split.", "Coordinates of k are in the reciprocal axes of the conventional cell.", "The remaining notes are on the crystal's structure and ground state.", "The gap of an oxide of Zn, Cd, In or tetravalent Sn in r²SCAN is often half the real one."], "values": {"r²SCAN_gap_without_the_coupling_eV": 1.79, "r²SCAN_gap_with_the_coupling_eV": 1.8, "valence_top_at": "near k = (−0.42, 0.33, 0.37)", "conduction_bottom_at": "Γ", "valence_spin_splitting_meV": 0, "valence_spin_splitting_coefficient_α_eV_Å": 0, "conduction_spin_splitting_meV": 0, "conduction_spin_splitting_coefficient_α_eV_Å": 0}, "measured": ["Measured on In4Sn3O12 (R-3): optical gap 3.5 eV (rough estimate from transmission spectrum, degenerate n-type sputtered film, optical transmission).", "Measured on In4Sn3O12 (alloy, R-3): optical gap 3.8 eV (film, UV absorption edge)."], "structure": {"cell": {"a": 6.175, "b": 6.278, "c": 12.513, "alpha": 99.46, "beta": 99.6, "gamma": 99.27}, "sites": [["In", "2i", 0.105, 0.1345, 0.4068], ["In", "2i", 0.185, 0.3931, 0.6838], ["In", "2i", 0.2025, 0.396, 0.1857], ["In", "2i", 0.3623, 0.6845, 0.9484], ["Sn", "2i", 0.1017, 0.1415, 0.9087], ["Sn", "2i", 0.3588, 0.6758, 0.4486], ["Sn", "2i", 0.4942, 0.9945, 0.7473], ["O", "2i", 0.0745, 0.4132, 0.8415], ["O", "2i", 0.0869, 0.8368, 0.9626], ["O", "2i", 0.0904, 0.8188, 0.4601], ["O", "2i", 0.0952, 0.4228, 0.3424], ["O", "2i", 0.1818, 0.0452, 0.1999], ["O", "2i", 0.1816, 0.0555, 0.7039], ["O", "2i", 0.311, 0.4089, 0.0374], ["O", "2i", 0.3298, 0.4268, 0.5434], ["O", "2i", 0.4075, 0.7004, 0.2895], ["O", "2i", 0.4161, 0.6826, 0.7795], ["O", "2i", 0.4309, 0.1012, 0.9031], ["O", "2i", 0.4545, 0.1117, 0.4111]], "relaxed_in": "r²SCAN", "starting_structure": "a calculated one from the Materials Project"}, "ground_state": {"method": "r²SCAN", "program": "dft", "energy_above_hull_meV_per_atom": 39, "magnetic_order": "none"}, "notes_on_the_results": {"notes": ["Without the coupling, neither edge is a threefold level that lies clear of the other bands, so no split-off energy is given."]}, "run_times": {"this_property": ["r²SCAN+SOC single point with band energies (38 atoms, 24 k-points, with a search for the band edges over many further k-points): 55 s on 16 vCPUs (AMD EPYC)."]}}